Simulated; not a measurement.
{"formula": "AgCd2AlS4", "space_group": "I-42m", "property": "point defect", "of": {"defect": "S vacancy"}, "method": {"name": "DD-RSH-CAM supercell at one k-point, with the atoms held where r²SCAN left them after a search in PBEsol, and corrected for its size", "program": "VASP 6.6.1, with our DFT code for the band gap and the permittivities, and pydefect 0.10.1 for the correction", "known_error": "Seven anion vacancies' levels were 0.2 eV from measured ones on average."}, "notes": ["Charges from +2 to −2 were calculated, in a supercell of 48 atoms whose images lie 10.7 Å apart. There, at one mean-value k-point, away from Γ, VASP relaxed 14 defect structures with PBEsol, and then, with r²SCAN, the best at each charge that the defect held. A relaxation stops, often at its first step in the second functional, once it is predicted to gain under 4 meV more in the first or 8 meV in the second, and that gain is counted. One that runs out of steps may have up to 50 meV left. The size correction (after Kumagai and Oba) uses a static permittivity of 8.3 to 8.6 by axis.", "Only the nearest neighbours are listed, so longer bonds may be left out.", "The remaining notes are on the crystal's structure and ground state.", "r²SCAN puts Cu's and Ag's filled d levels too high, so such a compound's gap is typically 0.6 to 1.1 eV too narrow, and can close."], "caution": "Some of these results are doubtful; see the notes after them.", "values": {"host_band_gap_eV": 3.13, "stable_charges": [2, 0, -1], "transition_levels": [{"charges": "+2/0", "above_valence_band_eV": 1.66, "below_conduction_band_eV": 1.47}, {"charges": "0/-1", "above_valence_band_eV": 3.1, "below_conduction_band_eV": 0.03}]}, "structure": {"cell": {"a": 5.818, "c": 10.997}, "sites": [["Ag", "2a", 0, 0, 0], ["Cd", "4d", 0, 0.5, 0.25], ["Al", "2b", 0, 0, 0.5], ["S", "8i", 0.2271, 0.2271, 0.3843]], "relaxed_in": "r²SCAN", "starting_structure": "a calculated one, made by putting other elements into a structure from the Materials Project or the Crystallography Open Database and relaxing it with the learned potential PET-OMat"}, "ground_state": {"method": "r²SCAN", "program": "our DFT code", "energy_above_hull_meV_per_atom": 0, "magnetic_order": "none"}, "notes_on_the_results": {"notes": ["VASP then ran DD-RSH-CAM on five of the defect's structures and on the perfect cell, with the atoms held. Those are the states that were stable in r²SCAN or might become so, and the hybrid hasn't tested any other charge. The valence-band top is the perfect cell's highest level, moved by r²SCAN's step from its k-point to the true top, and the gap of 3.1 eV is DD-RSH-CAM's by our DFT code. DD-RSH-CAM's share of exact exchange falls from 100% at short range to 19% at long range, which is the inverse of the crystal's electronic permittivity, and is half way between at 0.4 Å.", "As the Fermi level rises through the gap, the defect's charge goes from +2 to 0, then −1. (+2/0) lies 1.66 eV above the valence-band top and 1.47 eV below the conduction-band bottom. It takes more than one electron at once (negative U), and there the charge +1 lies 1.10 eV higher. (0/−1) lies 3.10 eV above the valence-band top and 0.03 eV below the conduction-band bottom.", "Counting from the valence-band top, the study from r²SCAN's energies, in HSE06's gap of 2.5 eV, has (+2/0) at 1.04 eV. That puts (+2/0) 1.43 eV below HSE06's conduction-band bottom.", "At a charge of +2, its nearest Al (at first 2.26 Å away) moves about 0.65 Å outwards, its 2 nearest Cd (at first 2.54 Å away) move about 0.7 Å outwards, and its nearest Ag (at first 2.58 Å away) moves about 0.6 Å outwards. At a charge of 0, one Ag atom nearby moves 1.4 Å towards the site, and then has 1 Al at 2.78 Å, 2 Cd at 2.84 Å and 2 S at 2.86 Å. At a charge of −1, with one unpaired electron and 61% of the atoms' spin on one Al, one Ag and two Cd, one Ag atom nearby moves 1.5 Å towards the site, and then has 1 Al at 2.62 Å, 2 Cd at 2.84 Å and 2 S at 2.87 Å.", "The level (0/−1) lies so near the conduction-band bottom that the charge −1 may not be stable."]}, "run_times": {"this_property": ["Our DFT code, r²SCAN DFPT permittivity and Born charges with their ground state (8 atoms, 75 k-points, further k-points of its own for the field's response): 33 s on 4 vCPUs (AMD EPYC).", "Our DFT code, RPA@r²SCAN dielectric matrix at one q-point with its ground state (8 atoms, 4 k-points, 776 empty bands, 150 eV screening cutoff): 13 s on 16 vCPUs (AMD EPYC).", "Our DFT code, DD-RSH-CAM single point (8 atoms, 75 k-points): 41 s on 16 vCPUs (AMD EPYC).", "Our DFT code, DD-RSH-CAM's screened stand-in single point with band energies (8 atoms, 75 k-points, bands at 2 k-points): 58 s on 16 vCPUs (AMD EPYC).", "Our DFT code, r²SCAN single point (8 atoms, 75 k-points): 7 s on 4 vCPUs (AMD EPYC).", "Our DFT code, HSE06 single point with band energies (8 atoms, 75 k-points, bands at 2 k-points): 58 s on 16 vCPUs (AMD EPYC).", "Our DFT code, r²SCAN single point with band energies (8 atoms, 5×5×5 k-mesh, bands at 4 k-points): 8 s on 4 vCPUs (AMD EPYC).", "Our DFT code, r²SCAN DFPT Γ-point phonons, permittivity and Born charges with their ground state (8 atoms, 75 k-points, further k-points of its own for the field's response): 75 s on 4 vCPUs (Intel Xeon 6975P-C).", "pydefect, finite-size charge corrections, 19 runs: 2 to 3 s each on 4 vCPUs (AMD EPYC), summing to 42 s.", "Its runs, timed or not, include those on the perfect crystal, and the semilocal search for the defect's structures."]}}